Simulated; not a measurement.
{"formula": "CuZn3", "space_group": "Pmmn", "property": "plasma frequency and Fermi velocity", "method": {"name": "r²SCAN", "program": "The DFT code and BoltzTraP2 26.3.1", "known_error": "In our tests on 28 metals, its plasma frequencies missed the measured ones by 13% in the median and were mostly too high, most of all in the magnets Fe and FeSn, at 1.7 and 2.6 times the measured."}, "notes": ["BoltzTraP2 interpolated the bands from 6032 irreducible k-points. The sums over the Fermi surface are at 300 K, without spin–orbit coupling. The plasma frequency is Drude's, unscreened. All electrons are taken to have one mean free path λ, which isn't calculated. Correlations that make electrons heavier are left out."], "values": {"plasma_frequency_eV": 8.96, "rms_fermi_velocity_1e5_m_per_s": 13.8, "resistivity_times_mean_free_path_1e-16_ohm_m2": 8.68, "lowest_plasma_frequency_eV": 8.79, "highest_plasma_frequency_eV": 9.05, "resistivity_times_mean_free_path_along_best_axis_1e-16_ohm_m2": 8.52, "resistivity_times_mean_free_path_along_worst_axis_1e-16_ohm_m2": 8.8}, "structure": {"origin_choice": 2, "cell": {"a": 4.232, "b": 5.346, "c": 4.643}, "sites": [["Cu", "2a", 0.25, 0.25, 0.169], ["Zn", "2b", 0.25, 0.75, 0.1564], ["Zn", "4e", 0.25, 0.0012, 0.6684]], "relaxed_in": "r²SCAN", "starting_structure": "a calculated one from the Open Quantum Materials Database"}, "ground_state": {"method": "r²SCAN", "program": "dft", "energy_above_hull_meV_per_atom": 3, "magnetic_order": "none"}, "notes_on_the_results": {"notes": ["The plasma frequency is 9.05 eV along a, 9.02 along b and 8.79 along c, with a root mean square of 8.96. On their own k-mesh, these sums have 0.21 states per eV and atom at the Fermi level.", "The resistivity times λ is 8.52 × 10⁻¹⁶ Ω m² along b, 8.73 along a and 8.80 along c, with a harmonic mean of 8.68."]}, "run_times": {"this_property": ["r²SCAN single point with band energies (8 atoms, 420 k-points, bands at 128 k-points): 23 s on 4 vCPUs (Intel Xeon).", "r²SCAN single point with band energies, 11 runs (8 atoms, 420 k-points): from 6 s (bands at 320 k-points) to 25 s (bands at 2,010 k-points) on 16 vCPUs, summing to 2.4 min.", "BoltzTraP2, band interpolation and Boltzmann transport, 4 runs (8 atoms, 5 bands): from 7 s (128 irreducible k-points) to 27 s (2,178 irreducible k-points) on 4 vCPUs (AMD EPYC), summing to 51 s.", "BoltzTraP2, band interpolation and Boltzmann transport (8 atoms, 5 bands, 6,032 irreducible k-points): 1.9 min on 32 vCPUs (AMD EPYC).", "Together these used 1.8 vCPU-hours."]}}